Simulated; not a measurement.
{"formula": "Ba2YZrO6", "space_group": "Fm-3m", "property": "optical response and colour of a metal", "method": {"name": "r²SCAN", "program": "dft", "known_error": "In our tests on 21 metals, its reflectance near 633 nm missed the measured one by 4 percentage points in the median, but by 19 to 28 in copper, TiN and AuAl₂, and in an earlier test by 38 in VN."}, "notes": ["The spectrum is that of independent particles, without local fields or spin–orbit coupling. The free electrons' damping isn't calculated, but taken as 0.1 eV. The transitions between bands are smeared by 0.1 eV, and their lifetimes, which would smooth peaks and dips, are left out.", "A reflectance is a flat surface's at normal incidence, and the colour is that of its mirror reflection in daylight. They and ε are means over polarisations. The film is free-standing and has that mean ε, and the sunlight is AM1.5G. The sphere is far smaller than the wavelength, and a value for a range is a mean over photon energy.", "These are the figures of the magnetic order that is given, and can change much with that order. The plasma energy and colour can be far off if the moments are false.", "The lowest plasmon is taken as the first energy at which ε₁ rises through zero with an ε₂ under 2, or under 5 if that zero is sharp. The strongest peak of energy loss can lie far higher.", "The remaining notes are on the crystal's structure and ground state.", "r²SCAN can give a metal moments that are too large, or that the real one lacks, and can choose the wrong order."], "caution": "The crystal's structure or ground state is in some doubt; see the notes after the results.", "values": {"unscreened_plasma_energy_of_free_electrons_eV": 1.88, "lowest_plasmon_eV": 1.06, "interband_onset_eV": null, "width_of_clear_window_above_plasmon_eV": 4.43, "reflectance_percent": {"450 nm": 9, "550 nm": 7, "633 nm": 7, "650 nm": 6}, "permittivity_at_633_nm": {"ε1": 2.9, "ε2": 0.13}, "interband_ε2": {"0.5 eV": 1.9, "0.75 eV": 0.58, "1 eV": 0.25, "1.25 eV": 0.34, "1.5 eV": 0.37, "2 eV": 0.14, "3 eV": 0.06, "5 eV": 0.15}, "colour_CIELAB": {"L*": 33, "a*": 1, "b*": -5, "C*": 5}, "sunlight_absorbed_by_an_opaque_piece_percent": 83, "daylight_through_a_10_nm_film_percent": 96, "absorption_of_a_small_sphere_in_water_um2_per_um3": {"400 to 700 nm": 0.81, "700 to 1350 nm": 3.7}, "mean_interband_ε2_from_800_to_2500_nm": 0.53}, "structure": {"cell": {"a": 8.627}, "sites": [["Ba", "8c", 0.25, 0.25, 0.25], ["Y", "4a", 0, 0, 0], ["Zr", "4b", 0.5, 0.5, 0.5], ["O", "24e", 0.258, 0, 0]], "relaxed_in": "r²SCAN", "starting_structure": "a calculated one from the Materials Project"}, "ground_state": {"method": "r²SCAN", "program": "dft", "energy_above_hull_meV_per_atom": 92, "magnetic_order": "ferromagnetic"}, "notes_on_the_results": {"notes": ["With the transitions between bands, the lowest plasmon lies at 1.06 eV, where the mean ε₁ rises through zero and ε₂, with the free electrons' part, is 0.58.", "Up to 8 eV, the mean ε₂ of the transitions between bands has local peaks of 0.31 at 2.2 eV and 6.0 at 7.2 eV. It is already over 1 at 0.3 eV, the lowest energy that is looked at, so no onset is given. But it falls under 1 higher up. Counting only energies below 5 eV, it stays there longest from 0.61 eV, and that stretch ends at 5.49 eV. It stays under 1 from the plasmon up to 5.49 eV, which is a clear window of 4.43 eV.", "Between 0.5 and 5 eV, a small sphere of it in water absorbs with its most prominent peak at 0.80 eV, where its cross-section for each volume is 69 μm² per μm³ and ε is −3.3 + 1.2i. The sphere's plasmon needs ε₁ near −3.5 and a small ε₂.", "The remaining notes are on the crystal's structure and ground state.", "The crystal's carriers and moments are those of holes in its anions' p bands. A functional without exact exchange spreads such holes too far, and so can a hybrid on the same symmetric structure. A real crystal would probably trap them, on single anions or in bonds between two, and not be a magnetic metal."]}, "run_times": {"this_property": ["r²SCAN single point with independent-particle optics (10 atoms, 8×8×8 k-mesh, 109 bands, k·p interpolation between the k-points, spin-polarised): 1.7 min on 4 vCPUs (Intel Xeon)."]}}